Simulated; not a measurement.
{"formula": "ScCuAl", "space_group": "P-62m", "property": "Bader charges", "method": {"name": "r²SCAN, with Bader's analysis of the density", "program": "our DFT code", "known_error": "In our tests on over 100 crystals, our DFT code's and VASP's mean charges of an element differed by 0.01 e in the median, and by about 0.3 e at most, in perchlorates, where our DFT code's match a calculation with all the electrons."}, "notes": ["Sites are numbered by element in the order of the structure's list, and are given only where an element's atoms differ by 0.05 e or more.", "A Bader charge is not an oxidation state: in a salt it's usually smaller, and in an alloy it also counts how the atoms share the space.", "Our own script averages the atoms' charges, and gives any maximum of the density on a bond between two like atoms of a non-metal or metalloid to those atoms.", "Electrons between the atoms, as in an electride, count as an atom's unless the density has a maximum there."], "caution": "The crystal's structure or ground state is in some doubt; see the notes after the results.", "structure": {"cell": {"a": 6.935, "c": 3.563}, "sites": [["Sc", "3f", 0.4102, 0, 0], ["Cu", "1a", 0, 0, 0], ["Cu", "2d", "1/3", "2/3", 0.5], ["Al", "3g", 0.7491, 0, 0.5]], "relaxed_in": "r²SCAN", "starting_structure": "a calculated one from the Alexandria database"}, "values": {"mean_charges_e": {"Sc": 1.53, "Cu": -2.12, "Al": 0.59}, "charges_of_unlike_sites_e": {"Cu1": -2.64, "Cu2": -1.86}, "mean_basin_volumes_Å3": {"Sc": 11.4, "Cu": 23.9, "Al": 14.2}}, "ground_state": {"method": "r²SCAN", "program": "our DFT code", "energy_above_hull_meV_per_atom": 0, "magnetic_order": "none"}, "notes_on_the_results": {"notes": ["The remaining notes are on the crystal's structure and ground state.", "Learned potentials relaxed some other structures of this formula and put them higher, and DFT didn't calculate them, so one may still be lower."]}, "run_times": {"this_property": ["Our DFT code, r²SCAN single point with Bader charges (9 atoms, 832 k-points): 39 s on 4 vCPUs (AMD EPYC)."]}}